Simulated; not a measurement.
{"formula": "Ce2Ni3Si5", "space_group": "Ibam", "property": "magnetic moments under pressure", "method": {"name": "r²SCAN, from cells of slightly less and more volume with the shape and atoms relaxed, at 0 K", "program": "dft", "known_error": "In our tests of r²SCAN on three strongly magnetic metals, the net moment's fall with pressure was within 12% of the measured one in two of them, but three times too small in YFe₂, and in 29 crystals whose d ln m/d ln V was 1 or more, another meta-GGA found no magnetic order in half, and typically differed by a factor of two in the rest."}, "notes": ["The remaining notes are on the crystal's structure and ground state.", "r²SCAN leaves the 4f electron of trivalent Ce at the Fermi level, which can make an insulator a metal. A partly filled 4f shell has several states in r²SCAN, and a calculation can end in one that is up to 0.1 eV per atom above the lowest.", "r²SCAN can give a metal moments that are too large, or that the real one lacks, and can choose the wrong order."], "values": {"log_moment_slope_with_log_volume": 1.99, "hydrostatic_bulk_modulus_GPa": 127}, "structure": {"cell": {"a": 9.624, "b": 11.296, "c": 5.747}, "sites": [["Ce", "8j", 0.2374, 0.3701, 0], ["Ni", "4a", 0, 0, 0.25], ["Ni", "8j", 0.1117, 0.6334, 0], ["Si", "4b", 0.5, 0, 0.25], ["Si", "8g", 0, 0.2367, 0.25], ["Si", "8j", 0.1458, 0.1091, 0]], "relaxed_in": "r²SCAN", "starting_structure": "a calculated one from the Materials Project"}, "ground_state": {"method": "r²SCAN", "program": "dft", "energy_above_hull_meV_per_atom": 0, "magnetic_order": "antiferromagnetic"}, "notes_on_the_results": {"notes": ["With 2% less and more volume (steps of 0.02 in ln V), and the shape and atoms relaxed, in the same magnetic order, the pressure changes by +2.65 and −2.43 GPa, which is a bulk modulus of 127 GPa. Each 1% of volume changes a by 0.29%, b by 0.34% and c by 0.37%.", "The integral of the spin density's size, which is 0.18 μB per atom, changes by −4.21% when squeezed and by +3.76% when stretched, so d ln m/d ln V is 1.99."]}, "run_times": {"this_property": ["r²SCAN relaxation in a fixed cell, 6 runs (40 atoms, 144 k-points, spin-polarised): from 6.1 min (1 step) to 35 min (6 steps) on 16 vCPUs, summing to 2.3 h."]}}